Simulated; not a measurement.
{"formula": "KAg2BiF8", "space_group": "P-1", "property": "magnetic ground state among collinear orders", "method": {"name": "r²SCAN", "program": "dft", "known_error": "On insulators without a U in our tests, it told rightly whether a magnet has a net moment or is an antiferromagnet in 124 of 135, missed measured ordered moments by 0.4 μB on average, and gave an order to 9 of 22 that really have none. Its competing phases and elements may have used any of our builds. Put on one zero, their energies agreed within 0.13 meV per atom in nine of ten, but about one magnetic run in fifty ended in another state."}, "notes": ["The moments are spins alone, and a site's is that within a sphere whose radius is about 0.4 of its atom's shortest bond.", "A label such as F1 counts that element's sites, in the structure's order.", "The values with spin–orbit coupling rest on a further run, with no atom moved and the spins started along c. All the others leave it out."], "caution": "Some of these results are doubtful; see the notes after them.", "values": {"magnetic_order": "antiferromagnetic", "kind_of_order_is_decided_in_this_method": true, "net_moment_μB_per_formula_unit": 0.0, "site_moments_μB": {"Ag": [0.54, -0.54], "F1": [0.07, -0.07], "F2": [0.08, -0.08], "F3": [0.06, -0.06], "F4": [0.17, -0.17]}, "with_spin_orbit": {"sizes_of_spin_moments_μB": {"Ag": 0.53, "F": {"from": 0.06, "to": 0.17}}}, "without_it_on_the_same_k_points": {"sizes_of_spin_moments_μB": {"Ag": 0.54, "F": {"from": 0.06, "to": 0.17}}}, "list_of_orders": [{"order": "the ground state's order (spins opposed in all of the Ag–Ag pairs at 3.92 Å, 1/3 at 4.16 Å and 1/3 at 5.65 Å)", "energy_meV_per_magnetic_atom": -3.6}, {"order": "spins opposed in none of the Ag–Ag pairs at 3.92 Å, 1/3 at 4.16 Å and none at 5.65 Å", "energy_meV_per_magnetic_atom": -3.5}, {"order": "spins opposed in all of the Ag–Ag pairs at 3.92 Å, none at 4.16 Å and all at 5.65 Å", "energy_meV_per_magnetic_atom": -2.8}, {"order": "spins opposed in none of the Ag–Ag pairs at 3.92 Å, none at 4.16 Å and 2/3 at 5.65 Å", "energy_meV_per_magnetic_atom": -2.8}, {"order": "parallel spins", "energy_meV_per_magnetic_atom": 0}]}, "structure": {"cell": {"a": 4.162, "b": 5.645, "c": 8.066, "alpha": 83.07, "beta": 88.96, "gamma": 82.64}, "sites": [["K", "1a", 0, 0, 0], ["Ag", "2i", 0.4839, 0.4879, 0.2439], ["Bi", "1b", 0, 0, 0.5], ["F", "2i", 0.0598, 0.7424, 0.7482], ["F", "2i", 0.0757, 0.7352, 0.3042], ["F", "2i", 0.4484, 0.2321, 0.4642], ["F", "2i", 0.446, 0.2821, 0.9629]], "relaxed_in": "r²SCAN", "starting_structure": "a calculated one from the Alexandria database"}, "ground_state": {"method": "r²SCAN", "program": "dft", "energy_above_hull_meV_per_atom": 52}, "notes_on_the_results": {"notes": ["By their coarse meshes of k-points, the list's energies can be several meV off.", "Spins are opposed in all of the Ag–Ag pairs at 3.92 Å and in 1/3 at 4.16 Å. The spins form alternating (001) layers, 3.9 to 4.1 Å apart.", "This is the lowest state found from 17 collinear starts. The list's distances and energies, per Ag, are from rougher runs with fewer k-points, on the structure relaxed from parallel spins. With the full k-points, and relaxed only where that promised a gain, this state lies 3.6 meV per Ag below parallel spins. Relaxing this order promised next to no gain, so its structure is the one to which the parallel start relaxed. The list leaves out further states, from −2.7 up.", "Without a U, the gap in r²SCAN of a compound with moments on an open d shell can be several times too narrow."]}}